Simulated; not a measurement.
{"reaction": "CoMe(CO)4 → Co(CO)4 + Me", "what": "Loss of Me from tetracarbonyl(methyl)cobalt as a radical, in the gas", "ligands": {"Me": "methyl", "CO": "carbonyl"}, "about": "Each species is calculated as one uncharged molecule in vacuum, in its lowest form found, whatever its form in a real solid, liquid or vapour. Molecules are chosen to fill series, and some have never been made.", "series": ["Loss of X from Co(CO)4X as a radical, in the gas"], "method": {"program": "The DFT code, in Gaussian basis sets, with all electrons and scalar relativity (X2C).", "structures": "Shapes, conformers and spins were searched with the learned potential OrbMol-v2. The lowest few of each spin were then relaxed in PBE0-D3(BJ), which also gave the harmonic vibrations. That used x2c-TZVPPall on C and H, and the energies' basis on other atoms.", "energies": "Single points on those structures, each with a search for lower electronic states, in x2c-TZVPPall (quadruple zeta from K on) with added diffuse functions, and with no counterpoise correction. Open shells are unrestricted, and so is a singlet where that lowers it. Each species has the spin that is lowest in ωB97M-V, which is the main method. ωB97M(2) is a double hybrid. Its second-order term can fail badly for a partly filled d shell, above all in the first row.", "CCSD(T)": "On restricted Hartree–Fock orbitals, in x2c-TZVPPall, plus MP2's change on going to x2c-QZVPPall with added diffuse functions. Hf to Hg instead have cc-pwCVTZ-PP and cc-pwCVQZ-PP, with core potentials. The valence is correlated, with any shells just under it, and the rest is frozen. It isn't extrapolated to a complete basis.", "thermal_terms": "An ideal gas at 1 bar, of rigid rotors with PBE0-D3(BJ)'s unscaled harmonic vibrations. The entropy of modes under about 100 cm⁻¹ is damped by Grimme's formula. Only one conformer counts, so entropies and free energies of floppy molecules are rough. All the methods share these terms, and the spin–orbit shift.", "charges_and_bond_orders": "Intrinsic charges and spin populations come from the DFT code's own form of intrinsic atomic orbitals, and bond orders are Wiberg–Mayer indices in similar orbitals.", "spin_orbit_coupling": "Only degenerate radicals' first-order lowering is counted, from their PBE0 orbitals, or for a free atom from the DFT code's built-in PBE atom."}, "check_against_measurements": "On 30 measured transition metals' bond enthalpies (nearly all to F, Cl or methyl, and none of them to Zr or Hf), ωB97M-V is off by a mean of 18 kJ/mol (4.8%), and passes the marks that were set beforehand. Its changes between like molecules are 23% off, and 47 of the 49 clear ones have the right sign. The other methods' mean errors are PBE0-D3(BJ) 3.7%, r²SCAN-D4 6.2%, ωB97M(2) 5.3%, CCSD(T) 3.8% on 25. CCSD(T)'s leaves out 1 case with a free Cu atom or opposed spins, withheld by a rule made after this check showed that such values can be far off.", "check_of_the_search": "Of 139 random reactions that were searched again, with 2.5 times the effort and other random starts, 0 of 263 species and 2 of 32 saddles came out over 4 kJ/mol lower. The largest fall in a barrier was 41 kJ/mol (13%). The reaction enthalpies moved by a mean of 0.1 kJ/mol (0.04%). That leaves out 1 whose repeat hadn't ended.", "doubts": ["Some of these results are doubtful; see the notes after them."], "products_less_reactants": {"enthalpy_at_298_K_kJ_per_mol": {"ωB97M-V": 161.4, "PBE0-D3(BJ)": 157.7, "r²SCAN-D4": 165.7, "ωB97M(2)": 231.1, "CCSD(T)": 186.7}, "agreement": "The 5 values agree on its sign. They span 73 kJ/mol, or 45% of ωB97M-V's.", "its_parts_kJ_per_mol": {"ωB97M-V electronic energy": 178.9, "spin–orbit shift": 0.0, "PBE0-D3(BJ) zero-point energy": -24.0, "heating to 298 K": 6.4}, "PBE0-D3(BJ)_entropy_at_298_K_J_per_mol_K": 173, "ωB97M-V_Gibbs_energy_at_1_bar_kJ_per_mol": {"298 K": 110, "500 K": 75, "700 K": 40}, "D3(BJ)_dispersion's_part_of_PBE0's_value_kJ_per_mol": 11.6}, "the_broken_bond_in_PBE0-D3(BJ)": {"ligand": "Me", "distances_Å": {"Co–C": 2.048}, "bond_order": 0.56, "relaxed_force_constant_N_per_m": 166, "ligand's_intrinsic_charge_e": -0.2, "ligand's_Bader_charge_e": -0.15, "electronic_energy_to_part_the_unrelaxed_fragments_kJ_per_mol": 216, "their_relaxation_afterwards_kJ_per_mol": {"the rest": -10, "the ligand": -30}}, "ceilings_on_the_rate": {"method": "A rough ceiling, as no path was searched: the equilibrium constant, times the rate at which the two products would rejoin if every collision of hard spheres 5 Å across did so, and at most kT/h. A barrier to rejoining, a change of spin or the need to line up makes the real rate lower, perhaps by powers of ten. It's the forward rate alone, in the high-pressure limit, so a small molecule at a reactor's pressure can be far slower, and a surface far faster. The rates aren't checked against measurements, and an error of 10 kJ/mol changes one 8-fold at 300 °C. The methods share their entropies, whose error can be tenfold too, and isn't in the spread.", "200 °C": {"log10_of_the_rate_per_s": {"ωB97M-V": 1.3, "PBE0-D3(BJ)": 1.7, "r²SCAN-D4": 0.8, "ωB97M(2)": -6.4, "CCSD(T)": -1.5}, "spread_across_methods_in_powers_of_ten": 8.1, "in_ωB97M-V": {"set_by": "the products' parting", "ΔH_kJ_per_mol": 162, "log10_of_the_prefactor_of_exp(−ΔH/RT)_per_s": 19.2}}, "300 °C": {"log10_of_the_rate_per_s": {"ωB97M-V": 4.3, "PBE0-D3(BJ)": 4.7, "r²SCAN-D4": 3.9, "ωB97M(2)": -2.0, "CCSD(T)": 2.0}, "spread_across_methods_in_powers_of_ten": 6.7, "in_ωB97M-V": {"set_by": "the products' parting", "ΔH_kJ_per_mol": 162, "log10_of_the_prefactor_of_exp(−ΔH/RT)_per_s": 19.1}}, "400 °C": {"log10_of_the_rate_per_s": {"ωB97M-V": 6.5, "PBE0-D3(BJ)": 6.8, "r²SCAN-D4": 6.2, "ωB97M(2)": 1.1, "CCSD(T)": 4.5}, "spread_across_methods_in_powers_of_ten": 5.7, "in_ωB97M-V": {"set_by": "the products' parting", "ΔH_kJ_per_mol": 162, "log10_of_the_prefactor_of_exp(−ΔH/RT)_per_s": 19.0}}}, "species": [{"species": "CoMe(CO)4", "name": "tetracarbonyl(methyl)cobalt", "formula": "C5H3CoO4", "spin": "singlet", "spins_tried": ["singlet", "triplet"], "starts_relaxed": {"by the learned potential": 21, "by DFT, until clearly higher": 2}, "in_PBE0-D3(BJ)": {"bonds_to_the_centre": [{"ligand": "Me", "count": 1, "distances_Å": {"Co–C": 2.048}, "bond_order": 0.56, "relaxed_force_constant_N_per_m": 166, "ligand's_intrinsic_charge_e": -0.2}, {"ligand": "CO", "count": 4, "distances_Å": {"Co–C": 1.779}, "bond_order": 0.66, "relaxed_force_constant_N_per_m": 249, "ligand's_intrinsic_charge_e": -0.13}], "angles_degrees": {"C–Co–C": [84, 96, 119, 180]}, "centre's_charge_e": {"intrinsic": 0.68, "Bader": 0.62}, "dipole_moment_D": 0.01, "highest_filled_level_eV": -7.48, "orbital_gap_eV": 6.54, "zero_point_energy_kJ_per_mol": 186.9, "entropy_at_298_K_J_per_mol_K": 431, "strongest_harmonic_infrared_bands_[cm⁻¹,km/mol]": [[593, 133], [604, 120], [2126, 2255], [2142, 572], [2202, 172]], "atoms_Å": "Co 0.000 0.000 0.000; C 0.727 -0.190 -1.905; H 1.725 0.241 -1.962; H 0.776 -1.242 -2.177; H 0.073 0.329 -2.602; C -1.426 -0.824 -0.673; O -2.304 -1.352 -1.163; C 1.425 -0.973 0.432; O 2.351 -1.597 0.641; C 0.212 1.740 -0.304; O 0.372 2.835 -0.559; C -0.632 0.166 1.649; O -1.035 0.272 2.703"}}, {"species": "Co(CO)4", "name": "tetracarbonylcobalt", "formula": "C4CoO4", "spin": "doublet", "⟨S²⟩_in_ωB97M-V": 0.78, "starts_relaxed": {"by the learned potential": 16, "by DFT, until clearly higher": 2}, "in_PBE0-D3(BJ)": {"bonds_to_the_centre": [{"ligand": "CO", "count": 3, "distances_Å": {"Co–C": 1.809}, "bond_order": 0.68, "relaxed_force_constant_N_per_m": 240, "ligand's_intrinsic_charge_e": -0.17}, {"ligand": "CO", "count": 1, "distances_Å": {"Co–C": 1.819}, "bond_order": 0.69, "relaxed_force_constant_N_per_m": 206, "ligand's_intrinsic_charge_e": -0.15}], "angles_degrees": {"C–Co–C": [98, 99, 118]}, "centre's_charge_e": {"intrinsic": 0.67, "Bader": 0.63}, "centre's_intrinsic_spin_population": 0.98, "dipole_moment_D": 0.36, "highest_filled_level_eV": -7.06, "orbital_gap_eV": 3.74, "zero_point_energy_kJ_per_mol": 84.7, "entropy_at_298_K_J_per_mol_K": 410, "strongest_harmonic_infrared_bands_[cm⁻¹,km/mol]": [[446, 22], [482, 23], [516, 185], [2121, 2592], [2133, 753]], "atoms_Å": "Co 0.000 0.000 0.000; C -1.481 -0.286 1.000; O -2.416 -0.495 1.609; C 1.608 -0.307 0.771; O 2.618 -0.530 1.238; C -0.090 1.251 -1.305; O -0.149 2.009 -2.148; C -0.088 -1.485 -1.046; O -0.144 -2.411 -1.698"}}, {"species": "Me", "name": "methyl radical", "formula": "CH3", "smiles": "[CH3]", "spin": "doublet", "⟨S²⟩_in_ωB97M-V": 0.753}], "notes_on_the_results": {"doubts": ["ωB97M-V's reaction energy is 25 kJ/mol below CCSD(T)'s 204 (both electronic), so the main value is unsure.", "The reaction energy by ωB97M(2) lies 65 kJ/mol outside the range of ωB97M-V, PBE0-D3(BJ) and r²SCAN-D4. Either side may be wrong, as where one determinant describes a species badly.", "CCSD(T) is unsure for CoMe(CO)4, whose T1 diagnostic is 0.047."]}, "run_times": ["search over shapes, conformers and spins, with the learned potential OrbMol-v2, 3 runs (4 to 13 atoms): 14 to 76 s each on 4 vCPUs (AMD EPYC).", "PBE0-D3(BJ) relaxations and vibrations, in the DFT code (13 atoms): 451 s on 8 vCPUs (AMD EPYC).", "single points in four functionals, with PBE0's charges and bond orders, in the DFT code (13 atoms): 143 s on 8 vCPUs (AMD EPYC).", "PBE0-D3(BJ) relaxations and vibrations, in the DFT code, 2 runs (4 to 9 atoms): 14 to 779 s each on 4 vCPUs (AMD EPYC, Intel Xeon).", "single points in four functionals, with PBE0's charges and bond orders, in the DFT code, 2 runs (4 to 9 atoms): 15 to 145 s each on 4 vCPUs (AMD EPYC).", "CCSD(T) in a triple-zeta basis, and MP2 in a quadruple-zeta one, in the DFT code (13 atoms): 491 s on 16 vCPUs (AMD EPYC).", "CCSD(T) in a triple-zeta basis, and MP2 in a quadruple-zeta one, in the DFT code, in which at least one calculation stopped for want of memory (9 atoms): 637 s on 16 vCPUs (AMD EPYC).", "CCSD(T) in a triple-zeta basis, and MP2 in a quadruple-zeta one, in the DFT code (9 atoms): 1,390 s on 32 vCPUs (AMD EPYC).", "CCSD(T) in a triple-zeta basis, and MP2 in a quadruple-zeta one, in the DFT code (4 atoms): 4 s on 4 vCPUs (AMD EPYC).", "PBE0-D3(BJ) single points of the two unrelaxed fragments, in the DFT code (9 atoms): 20 s on 4 vCPUs (AMD EPYC)."]}